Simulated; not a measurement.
{"title": "Nb dissolved in ZrSi₂", "series": ["Guests in ZrSi₂, between the sites", "Guests in ZrSi₂, on the Si site", "Guests in ZrSi₂, on the Zr site", "Nb in silicides, between the sites", "Nb in silicides, on a metal's site", "Nb in silicides, on a non-metal's site"], "method": "Plane-wave PAW DFT in our DFT code, in a neutral periodic cell of the ideal crystal, of fixed size, at 0 K, with no zero-point energy or spin–orbit coupling. The learned potential PET-MAD-S 1.6 proposed starting structures, and gives none of the values. r²SCAN relaxed them with quicker settings: a 2×2×2 k-mesh, a smearing of 0.2 eV, coarser grids, larger cores for a host's late metals, and plane waves that fade out around 390 eV. r²SCAN's energies are single points at those structures, on a 5×5×5 mesh (interpolated from a coarser one) with that cutoff at 390 eV and a search for lower electronic and magnetic states, and are extrapolated from a smearing of 0.1 eV to none. PBEsol, RPBE and optB86b-vdW gave single points on the coarse mesh, with spin only where r²SCAN has moments and with those structures stretched to each one's own lattice, and take r²SCAN's correction for the mesh.", "definitions": "A solution energy is that of putting one guest atom in the crystal, and is positive where that costs energy. The guest comes from body-centred cubic Nb. A removed host atom goes to a reservoir at either of two limits. Each is where the host meets that pure element (hexagonal close-packed Zr; diamond-cubic Si) or, if that comes first, where the other element's vacancies cost nothing. Each method has its own limits, which are named as in r²SCAN. These are outer bounds, which ignore antisites, the host's other compounds and any that the guest would form. A relaxation volume is by how much the defect would swell the crystal at a fixed shape (which the bulk modulus also assumes), from the cell's pressure. The strain energy is roughly what that swelling would take off the solution energy, and hasn't been taken off. A route's highest saddle includes the making of any vacancy, and so is its activation energy in equilibrium, along its easiest direction. Routes and sites that aren't listed aren't compared, and may be lower.", "known_errors": "These solution energies haven't been checked against measurements. Interstitials' barriers in compounds haven't been checked against measurements. In compounds, activation energies were on average 51% off the measured ones, and 9 of 10 were too high. That misses our mark for the values. In tests, a final mesh 1.6 times as dense moved 9 solution energies by 0.03 eV on average (0.9% of their size, and 0.06 eV at most). Cells of twice the size moved 15 solution energies by 0.05 eV on average (1.4% of their size, and 0.19 eV at most). VASP in our DFT code's place moved 9 solution energies by 0.01 eV on average (0.3% of their size, and 0.03 eV at most).", "host": {"name": "ZrSi₂", "structure": "ZrSi₂ type (C49)", "space_group": "Cmcm (63)", "r²SCAN lattice constants, Å": [3.688, 14.868, 3.666], "r²SCAN bulk modulus, GPa": 133, "supercell": "120 sites, at least 13.93 Å from their images", "formation energy, eV per atom": {"r²SCAN": -0.66, "PBEsol": -0.76, "RPBE": -0.63, "optB86b-vdW": -0.67}, "r²SCAN mean Bader charges, e": {"Zr": 1.44, "Si": -0.72}, "r²SCAN chemical potentials, in eV from the pure elements'": {"Zr-rich (where Si vacancies cost nothing)": {"Zr": -0.4, "Si": -0.79}, "Si-rich": {"Zr": -1.99, "Si": 0.0}}}, "sites": {"on the Zr site": {"solution energy, eV": {"against pure Zr": {"r²SCAN": 1.01, "PBEsol": 0.94, "RPBE": 0.93, "optB86b-vdW": 1.01}, "Zr-rich (where Si vacancies cost nothing)": {"r²SCAN": 0.6, "PBEsol": 0.94, "RPBE": 0.7, "optB86b-vdW": 1.01}, "Si-rich": {"r²SCAN": -0.98, "PBEsol": -1.33, "RPBE": -0.96, "optB86b-vdW": -1.0}}, "agreement": "r²SCAN, PBEsol, RPBE and optB86b-vdW put its value against pure Zr from 0.93 to 1.01 eV, a spread of 8% of r²SCAN's value.", "in r²SCAN": {"guest's nearest atoms' distances, Å": {"Si": [2.69, 2.69, 2.69, 2.69, 2.75, 2.75, 2.75, 2.76, 3.0, 3.0]}, "guest's Bader charge, e": 1.01, "guest's Bader volume, Å³": 14.7, "guest's moment, μB": 0.0, "relaxation volume, Å³": -5.6, "those distances in the perfect crystal, Å": {"Si": [2.72, 2.72, 2.72, 2.72, 2.82, 2.82, 2.82, 2.82, 2.98, 2.98]}, "guest's distance from the site, Å": 0.06, "largest move of a host atom, Å": 0.06, "strain energy of the fixed cell, eV": 0.01, "atoms around the guest (x y z from it, Å)": "Si 1.81 0.83 -1.81; Si 1.81 0.83 1.81; Si -1.81 0.83 -1.81; Si -1.81 0.83 1.81; Si 0.00 -2.07 -1.82; Si 0.00 -2.07 1.82; Si 1.83 -2.06 0.00; Si -1.83 -2.06 0.00; Si -1.82 2.38 0.00; Si 1.82 2.38 0.00"}}, "on the Si site": {"solution energy, eV": {"against pure Si": {"r²SCAN": 1.34, "PBEsol": 1.63, "RPBE": 1.36, "optB86b-vdW": 1.47}, "Zr-rich (where Si vacancies cost nothing)": {"r²SCAN": 0.55, "PBEsol": 0.5, "RPBE": 0.53, "optB86b-vdW": 0.47}, "Si-rich": {"r²SCAN": 1.34, "PBEsol": 1.63, "RPBE": 1.36, "optB86b-vdW": 1.47}}, "agreement": "r²SCAN, PBEsol, RPBE and optB86b-vdW put its value against pure Si from 1.34 to 1.63 eV, a spread of 22% of r²SCAN's value.", "in r²SCAN": {"guest's nearest atoms' distances, Å": {"Si": [2.68, 2.68, 2.81, 2.81, 2.81, 2.81], "Zr": [2.78, 2.78, 2.78, 2.78]}, "guest's Bader charge, e": 0.42, "guest's Bader volume, Å³": 16.2, "guest's moment, μB": 0.0, "relaxation volume, Å³": 8.8, "those distances in the perfect crystal, Å": {"Si": [2.39, 2.39], "Zr": [2.72, 2.72, 2.72, 2.72, 2.98, 2.98]}, "guest's distance from the site, Å": 0.8, "largest move of a host atom, Å": 0.3, "strain energy of the fixed cell, eV": 0.02, "atoms around the guest (x y z from it, Å)": "Si 0.00 2.06 -1.72; Si 0.00 2.06 1.72; Zr 1.96 0.02 1.97; Zr -1.96 0.02 -1.97; Zr 1.96 0.02 -1.97; Zr -1.96 0.02 1.97; Si 0.00 -2.09 1.87; Si 0.00 -2.09 -1.87; Si -1.87 -2.10 0.00; Si 1.87 -2.10 0.00", "each Wyckoff site's energy over the lowest, with the quicker settings, eV": [["4c", 0.0], ["4c", 1.11]]}}, "added, as an interstitial": {"solution energy, eV": {"r²SCAN": 2.44, "PBEsol": 2.74, "RPBE": 2.41, "optB86b-vdW": 2.59}, "agreement": "r²SCAN, PBEsol, RPBE and optB86b-vdW put it from 2.41 to 2.74 eV, a spread of 14% of r²SCAN's value.", "in r²SCAN": {"form": "The guest lies off the sites, 2.0 Å from the nearest.", "guest's nearest atoms' distances, Å": {"Si": [2.38, 2.38, 2.38, 2.38, 2.41], "Zr": [2.89, 2.97, 2.97, 2.97, 2.97]}, "guest's Bader charge, e": 0.18, "guest's Bader volume, Å³": 14.6, "guest's moment, μB": 0.0, "relaxation volume, Å³": 29.3, "atoms around the guest (x y z from it, Å)": "Si 0.00 0.89 -2.21; Si 0.00 0.88 2.21; Si -2.22 0.87 0.00; Si 2.22 0.87 0.00; Si 0.00 -2.41 0.00; Zr 0.00 2.89 0.00; Zr -1.88 -1.33 -1.88; Zr -1.88 -1.33 1.88; Zr 1.88 -1.33 -1.88; Zr 1.88 -1.33 1.88", "strain energy of the fixed cell, eV": 0.18}}}, "compared": {"Zr-rich (where Si vacancies cost nothing)": {"lowest of these sites": {"r²SCAN": "Si site", "PBEsol": "Si site", "RPBE": "Si site", "optB86b-vdW": "Si site"}, "each route's highest saddle over the guest on its lowest site, eV": {"as an interstitial": {"r²SCAN": 3.81, "PBEsol": 3.96, "RPBE": 3.72, "optB86b-vdW": 3.99}, "by Zr vacancies": {"r²SCAN": 8.32, "PBEsol": 9.42, "RPBE": 8.02, "optB86b-vdW": 9.07}}, "lowest of these routes": {"r²SCAN": "as an interstitial", "PBEsol": "as an interstitial", "RPBE": "as an interstitial", "optB86b-vdW": "as an interstitial"}}, "Si-rich": {"lowest of these sites": {"r²SCAN": "Zr site", "PBEsol": "Zr site", "RPBE": "Zr site", "optB86b-vdW": "Zr site"}, "each route's highest saddle over the guest on its lowest site, eV": {"as an interstitial": {"r²SCAN": 5.34, "PBEsol": 5.79, "RPBE": 5.21, "optB86b-vdW": 5.46}, "by Zr vacancies": {"r²SCAN": 6.68, "PBEsol": 6.69, "RPBE": 6.19, "optB86b-vdW": 6.52}}, "lowest of these routes": {"r²SCAN": "as an interstitial", "PBEsol": "as an interstitial", "RPBE": "as an interstitial", "optB86b-vdW": "as an interstitial"}}}, "run_times": ["r²SCAN relaxation of the perfect supercell, in our DFT code (120 atoms): 83 s on 16 vCPUs (AMD EPYC).", "r²SCAN single points at the full cutoff, on the fine mesh with a search for lower electronic states, and on the coarse mesh, in our DFT code, 7 runs (120 to 121 atoms): 22 to 39 s each on one H100.", "single points in PBEsol, RPBE, optB86b-vdW, in our DFT code, 4 runs (120 to 121 atoms): 9 to 22 s each on one H100.", "relaxations of a reference crystal or molecule in each functional, in our DFT code, 8 runs (1 to 8 atoms): 5 to 55 s each on 8 vCPUs (AMD EPYC).", "a search for single sites' forms with the learned potential PET-MAD-S 1.6, which only proposes structures, 2 runs (120 atoms): 78 to 166 s each on 4 vCPUs (AMD EPYC, Intel Xeon).", "r²SCAN relaxations of one site, in our DFT code, 2 runs (120 atoms): 227 to 1,299 s each on 8 vCPUs (AMD EPYC 9755).", "a search for forms and paths with the learned potential PET-MAD-S 1.6, which only proposes structures, 2 runs (121 atoms): 2,258 to 2,428 s each on 8 vCPUs (AMD EPYC).", "a stretch of the search for the lowest path, which is many r²SCAN relaxations and elastic bands, in our DFT code (121 atoms): 506 s on one H100."]}